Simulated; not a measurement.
{"what": "Modifying a surface, as before an etch: added O, on bare W(110)", "coverage": "18 O atoms in the cell, which is 21.2 per nm², or 3/2 for each (1×1) cell of the unreconstructed face", "series": "The coverage changes, through 1, 3, 4, 6, 9, 12, 18 and 24 in the cell.", "method": "Plane-wave PAW DFT in our DFT code, with a smooth cutoff centred on 570 eV, a shifted 4×4 mesh, a dipole correction, and Gaussian smearing of 0.2 eV, extrapolated to zero. Slabs and gases were relaxed in r²SCAN+rVV10. RPBE and rev-vdW-DF2 are single points on the r²SCAN+rVV10 structures and lattice, and of those only rev-vdW-DF2 has dispersion. The cell keeps the untreated lattice, so a modified layer can be strained. Energies have no zero-point, thermal or spin–orbit terms, and none is a barrier. Each slab's energy had a search for lower electronic states, spin-polarised ones included. Each gas is the lowest of a few shapes, in each functional's own lowest spin, which needn't be the measured ground state.", "starting_surface": "W₆₀, over 84.8 Å². The slab was cut from the bulk crystal, with 5 atomic layers. The lowest 2 are held at the bulk's places.", "search": "Basin hopping with short anneals, on the learned potentials PET-MAD-XS and PET-MAD-S (1.6), which have no spin, tried 19,048 structures, with the added atoms on the surface, in its bonds and beneath it. From the lowest, 200 more were tried on another learned potential. The surface's own atoms could move, but none was added or lost. A structure didn't count if a molecule had come off, if two like added atoms had bonded, if one lay among the held atoms, or if it stood over 6 Å above the starting top. DFT calculated 19 of them and relaxed 6, with PET-MAD-S choosing the optimiser's steps. DFT ranked them without spin, apart from the few that had a search for lower states, and then tried 17 of the others again with spin. The lowest in this cell needn't be the real surface's form, nor one that it can reach.", "known_errors": "This kind's check against measurements passed for structures, and missed for energies and levels. In r²SCAN+rVV10, 25 bond lengths of adatoms on metals, Si and Ge were off by a mean 1.3% (0.03 Å), and the commonest site was right in all 30 layers, though for I on Ni(100) the lowest structure was a rebuilt one, and not the measured overlayer. It overbound H, O, Cl and I on metals by a mean 12% of the bond to the free atom (0.41 eV in 14 cases, against a mark of 8%), and by 28% in the four with a halogen. On those 14, rev-vdW-DF2 erred by 12% and RPBE by 5%. They take the lowest calculated coverage, which can be below the measured one. In r²SCAN+rVV10, eight changes of a work function, ionisation energy or electron affinity were off by a mean 38% (0.51 eV, against a mark of 25%), and 11 of 12 measured signs were right. The largest error was 87% (2.6 eV), for O on diamond, where the search found a rebuilt layer that the real surface needn't have. Against nine measured enthalpies of reactions among main-group gases, the bare electronic energies were off by a mean 2% (0.16 eV) in r²SCAN+rVV10, 8% in RPBE, 5% in rev-vdW-DF2 and 2% in HSE06. Against four of tungsten's fluorides, which also lack spin–orbit coupling, r²SCAN+rVV10 overbound by a mean 7% (0.9 eV). Removal energies haven't been checked against measurements, and aren't etch rates. They can jump by several eV between coverages, with how well the hole heals. Of about 1,600 whose remaining atoms another calculation also reached, a fifth were over 10% lower with the rest in its lowest known form. RPBE's removal energies can be far below the others'. In one test each on Si, TiN and HfO₂, relaxing the slabs in RPBE at its own volume raised them by 1, 5 and 19% (up to 0.65 eV), which closed under a fifth of that difference. A second search, twice as hard and from another seed, ended over 0.05 eV a cell above or below the first in 3 of 78 plain overlayers, and in 33 of 76 rebuilt layers. Those 33 differed by a median 3% of the mean reaction energy (0.04 eV), and four by over 10%. On the same structures and one k-point, VASP differed from our DFT code by a mean 0.7% in both 173 reaction energies (0.01 eV) and 100 removal energies (0.03 eV). Lower structures can still have been missed. A rebuilt layer's shift of levels depends on the structure that its search ended in, which all the methods share. In 76 such layers a second search moved it by a mean 22% (0.24 eV) in r²SCAN+rVV10, and by up to 2 eV, with a change of sign. It moved 78 plain overlayers' shifts by a mean 4%, and seven of those by 0.05 to 0.5 eV.", "lowest_structure_in_r²SCAN+rVV10": "Back bonds broken in the cell: 10. Added atoms that lie beneath a neighbour: 6. Atoms other than H, N, O, S and halogens that lie over 1.2 Å from the starting places that they best match: 2 W (up to 2.8 Å; 2 lifted by over 1.5 Å, and at most 2.6).", "reaction_energies_eV (negative is downhill)": [{"reaction": "1/2 O₂(g) → O(surface)", "mean_from_the_starting_surface": {"r²SCAN+rVV10": -3.65, "RPBE": -3.01, "rev-vdW-DF2": -3.51}, "methods_on_its_sign": "they agree", "mean_from_12_to_18_in_the_cell": {"r²SCAN+rVV10": -2.47, "RPBE": -1.95, "rev-vdW-DF2": -2.41}}, {"reaction": "O(g) → O(surface)", "mean_from_the_starting_surface": {"r²SCAN+rVV10": -6.48, "RPBE": -5.9, "rev-vdW-DF2": -6.59}, "methods_on_its_sign": "they agree"}, {"reaction": "H₂O(g) → O(surface) + H₂(g)", "mean_from_the_starting_surface": {"r²SCAN+rVV10": -1.17, "RPBE": -0.65, "rev-vdW-DF2": -1.09}, "methods_on_its_sign": "they agree"}], "taking_off_an_atom": {"about": "The energy to take one atom of the surface into the gas, alone or with ligands from within 5 Å. PET-MAD-S ranked up to 12 unlike atoms that have enough within that reach, mostly with only their own and the nearest others, and DFT relaxed what the easiest of those left behind. That had no further search, so each value is an upper bound on its reaction's energy in this cell. A lone atom was taken from a modified site. Bonds and moves are net changes, since a like atom can drop into the hole. Only these products were tried.", "from_this_surface": [{"leaves_as": "WO(g)", "its_unpaired_electrons_in_r²SCAN+rVV10": 2, "energy_eV": {"r²SCAN+rVV10": 8.69, "RPBE": 6.38, "rev-vdW-DF2": 7.89}, "methods_on_the_sign": "they agree", "bonds_cut": {"W–O": 4}, "net_bonds_gained_by_the_rest": {"W–O": 1, "W–W": -3}, "its_ligands": "It had 1 of its 1 ligand already.", "atoms_tried": 12, "largest_move_of_the_rest_Å": 1.32}, {"leaves_as": "WO₂(g)", "its_unpaired_electrons_in_r²SCAN+rVV10": 2, "energy_eV": {"r²SCAN+rVV10": 6.16, "RPBE": 4.31, "rev-vdW-DF2": 5.48}, "methods_on_the_sign": "they agree", "bonds_cut": {"W–O": 3}, "its_ligands": "It had 2 of its 2 ligands already.", "atoms_tried": 12, "largest_move_of_the_rest_Å": 0.57}, {"leaves_as": "WO₃(g)", "its_unpaired_electrons_in_r²SCAN+rVV10": 0, "energy_eV": {"r²SCAN+rVV10": 5.93, "RPBE": 3.59, "rev-vdW-DF2": 5.17}, "methods_on_the_sign": "they agree", "bonds_cut": {"W–O": 4}, "its_ligands": "It had 3 of its 3 ligands already.", "atoms_tried": 12, "largest_move_of_the_rest_Å": 0.53}], "from_the_starting_surface": [{"leaves_as": "W(g)", "its_unpaired_electrons_in_r²SCAN+rVV10": 6, "energy_eV": {"r²SCAN+rVV10": 10.45, "RPBE": 9.5, "rev-vdW-DF2": 10.59}, "methods_on_the_sign": "they agree", "bonds_cut": {"W–W": 6}, "atoms_tried": 1, "largest_move_of_the_rest_Å": 0.06}]}, "the_modified_layer": {"about": "All in r²SCAN+rVV10, as means over each group. For the surface's own atoms, two numbers are the values before and after the modification. Bonds are judged by distance. A back bond joins two of the starting surface's atoms, other than H and terminal groups, and counts as broken once it's 25% longer or another atom has gone into it. ICOHP (more negative for a stronger covalent bond, and not a bond energy) and the bond order ICOBI come from our DFT code's own, still provisional projection, and compare only between bonds of the same elements. Bader's charges are left out where their basins are in doubt. Löwdin's depend on the projection, and show only trends.", "added_atoms": [{"atoms": "8 O, bonded to 3 W", "height_over_those_Å": 1.11, "Bader_charge_e": -1.1, "Löwdin_charge_e": -0.61, "O–W": {"length_Å": 2.037, "range_Å": [1.94, 2.14], "ICOHP_eV": -4.3, "ICOBI": 0.53}}, {"atoms": "4 O, bonded to 3 W, with at least one of those over 0.6 Å above it", "height_over_those_Å": 0.55, "Bader_charge_e": -1.17, "Löwdin_charge_e": -0.7, "O–W": {"length_Å": 2.053, "range_Å": [1.85, 2.23], "ICOHP_eV": -4.39, "ICOBI": 0.52}}, {"atoms": "2 O, bonded to 2 W", "height_over_those_Å": 0.81, "Bader_charge_e": -1.01, "Löwdin_charge_e": -0.57, "O–W": {"length_Å": 1.954, "range_Å": [1.77, 2.19], "ICOHP_eV": -6.45, "ICOBI": 0.87}}, {"atoms": "2 O, bonded to 1 W", "height_over_those_Å": 1.42, "Bader_charge_e": -0.81, "Löwdin_charge_e": -0.42, "O–W": {"length_Å": 1.69, "ICOHP_eV": -11.96, "ICOBI": 1.87}}, {"atoms": "1 O, bonded to 5 W, with at least one of those over 0.6 Å above it", "height_over_those_Å": 0.52, "Bader_charge_e": -1.24, "Löwdin_charge_e": -0.67, "O–W": {"length_Å": 2.193, "range_Å": [2.05, 2.33], "ICOHP_eV": -2.76, "ICOBI": 0.32}}, {"atoms": "1 O, bonded to 4 W, with at least one of those over 0.6 Å above it", "height_over_those_Å": 0.7, "Bader_charge_e": -1.19, "Löwdin_charge_e": -0.61, "O–W": {"length_Å": 2.103, "range_Å": [2.0, 2.28], "ICOHP_eV": -3.55, "ICOBI": 0.41}}], "lowest_and_highest_added_atom_over_the_starting_top_Å": [-0.86, 3.93], "mean_distance_to_the_nearest_like_added_atom_Å": {"O": 2.55}, "the_surface's_atoms": [{"atoms": "3 W, bonded to 1 O of the added atoms", "rise_Å": 0.02, "Bader_charge_e": [0.07, 0.29], "change_of_Löwdin_charge_e": 0.1, "back_bonds_an_atom": {"before": 8.0, "kept": 7.3, "broken": 0.7, "new": {"W": 0.3}}, "kept_back_bonds": {"to": "W", "length_Å": [2.728, 2.761], "ICOHP_eV": [-2.34, -2.18], "ICOBI": [0.498, 0.463]}}, {"atoms": "2 W, bonded to 2 O of the added atoms", "rise_Å": 0.04, "Bader_charge_e": [0.07, 0.47], "change_of_Löwdin_charge_e": 0.22, "back_bonds_an_atom": {"before": 8.0, "kept": 7.0, "broken": 1.0}, "kept_back_bonds": {"to": "W", "length_Å": [2.73, 2.782], "ICOHP_eV": [-2.33, -2.08], "ICOBI": [0.491, 0.447]}}, {"atoms": "5 W, bonded to 3 O of the added atoms", "rise_Å": 0.07, "Bader_charge_e": [-0.07, 0.98], "change_of_Löwdin_charge_e": 0.61, "back_bonds_an_atom": {"before": 6.0, "kept": 6.0}, "kept_back_bonds": {"to": "W", "length_Å": [2.717, 2.737], "ICOHP_eV": [-2.6, -2.14], "ICOBI": [0.621, 0.47]}}, {"atoms": "5 W, bonded to 4 O of the added atoms", "rise_Å": 0.1, "Bader_charge_e": [-0.07, 1.32], "change_of_Löwdin_charge_e": 0.78, "back_bonds_an_atom": {"before": 6.0, "kept": 5.0, "broken": 1.0, "new": {"W": 0.2}}, "kept_back_bonds": {"to": "W", "length_Å": [2.713, 2.772], "ICOHP_eV": [-2.6, -1.95], "ICOBI": [0.624, 0.446]}}, {"atoms": "1 lifted W, bonded to 4 O of the added atoms", "rise_Å": 2.58, "Bader_charge_e": [-0.07, 2.92], "change_of_Löwdin_charge_e": 1.8, "back_bonds_an_atom": {"before": 6.0, "kept": 1.0, "broken": 5.0}, "kept_back_bonds": {"to": "W", "length_Å": [2.738, 3.278], "ICOHP_eV": [-2.57, -0.21], "ICOBI": [0.608, 0.032]}}, {"atoms": "1 lifted W, bonded to 5 O of the added atoms", "rise_Å": 2.3, "Bader_charge_e": [-0.07, 2.95], "change_of_Löwdin_charge_e": 1.79, "back_bonds_an_atom": {"before": 6.0, "kept": 0.0, "broken": 6.0}}], "broken_back_bonds_in_the_cell": 10}, "levels_eV": {"work_function_before_and_after": {"r²SCAN+rVV10": [4.93, 6.16], "RPBE": [4.64, 5.83], "rev-vdW-DF2": [5.0, 6.24]}, "its_change": {"r²SCAN+rVV10": 1.22, "RPBE": 1.19, "rev-vdW-DF2": 1.24}}, "other_structures": {"others_that_r²SCAN+rVV10_relaxed_to_within_0.01_to_0.2_eV_a_cell": 1}, "structure": {"about": "Relaxed in r²SCAN+rVV10, in Cartesian Å, and without its 36 deepest atoms.", "cell": [[10.485, 0.0, 0.0], [-3.813, 8.088, 0.0], [0.0, 0.0, 28.0]], "added": ["O 0.96 1.59 14.81", "O 2.49 6.66 14.67", "O 1.90 4.11 14.02", "O 4.09 4.93 13.05", "O -0.07 3.02 12.38", "O 2.61 1.71 12.37", "O 3.66 7.23 12.21", "O 6.23 5.94 12.20", "O 5.58 3.04 12.19", "O -0.11 0.48 12.18", "O 0.90 5.70 12.17", "O 7.86 1.75 12.16", "O -2.06 4.50 12.15", "O -1.51 7.19 12.14", "O 5.08 0.34 12.01", "O 3.47 3.63 10.90", "O 2.06 6.86 10.10", "O 1.37 4.06 10.01"], "others": ["W 1.36 2.53 13.45", "W 2.61 5.89 13.17", "W 5.08 4.69 11.11", "W 7.20 3.23 10.99", "W 5.41 7.29 10.97", "W -0.43 4.47 10.96", "W 4.33 1.83 10.95", "W 0.06 7.16 10.94", "W -2.67 5.95 10.94", "W 9.55 1.80 10.92", "W 6.86 0.53 10.91", "W 1.52 0.50 10.88", "W 3.33 3.97 8.87", "W 3.84 6.67 8.79", "W 0.53 2.64 8.78", "W 6.21 5.35 8.74", "W 5.76 2.67 8.73", "W -1.87 4.00 8.71", "W -3.79 8.04 8.70", "W 8.13 1.31 8.69", "W 2.88 1.26 8.69", "W -1.40 6.69 8.67", "W 0.92 5.44 8.64", "W 5.24 0.06 8.63"]}, "run_times": ["r²SCAN+rVV10 relaxation of the starting surface in our DFT code, with other functionals' single points (60 atoms): 1,754 s on 16 vCPUs (AMD EPYC).", "r²SCAN+rVV10 relaxations of a gas in our DFT code, with other functionals' single points, 8 runs (1 to 4 atoms): 29 to 1,593 s each on 8 vCPUs (AMD EPYC, Intel Xeon).", "relaxations with the treatment undone, on the learned potential PET-MAD-S (1.6): 39 s on 32 vCPUs (Intel Xeon).", "r²SCAN+rVV10 relaxations of the surfaces that products leave behind, in our DFT code, with other functionals' single points, 2 runs (59 to 76 atoms): 633 to 4,988 s each on 32 vCPUs (AMD EPYC, Intel Xeon).", "basin hopping on the learned potentials PET-MAD-XS and PET-MAD-S (1.6), 2 runs (78 atoms): 2,444 to 2,828 s each on 16 vCPUs (AMD EPYC).", "random changes to structures, with no calculation: 6 s on 4 vCPUs (Intel Xeon).", "relaxations with a learned potential, and not DFT (78 atoms): 30 s on one shared H100.", "r²SCAN+rVV10 relaxations of a coverage's candidates in our DFT code, with other functionals' single points, 2 runs (78 atoms): 4,397 to 13,741 s each on 32 vCPUs (AMD EPYC, Intel Xeon).", "a look for atoms to remove, on the learned potential PET-MAD-S (1.6): 38 s on 32 vCPUs (AMD EPYC 9755)."]}